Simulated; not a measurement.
{"property": "migration barrier, by several methods", "host": "ZnTe", "host_structure": "zinc-blende", "defect": "interstitial H", "charge": -1, "unpaired_electrons": 0, "definition": "The highest point of the lowest path that was found on which the guest can travel without end in at least one direction, counted from the defect's lowest form (a form is a relaxed local minimum), at a fixed charge and spin. As for diffusion in equilibrium, the path needn't pass through that form, though a guest that starts there has to get out of it first. The guest may take a host atom's site while that atom stays beside it (within 3.3 Å for the lowest form, unless the path has a lower one, and about 4.7 Å on the way, or 0.3 Å more in the larger cell). It leaves out the energy to form the defect, and any trapping at others. That path is r²SCAN's, for travel in all three dimensions. A rough first look in r²SCAN tried the charges +1 and −1. This one was taken as the lowest of those over part of the gap. It needn't be the stable one at a given Fermi level.", "in_every_method": "The structures are r²SCAN's, in fixed supercells on the host's r²SCAN lattice, and the other methods' values are at those. A method shares the doubts of those that it builds on. There is no zero-point, thermal or spin–orbit term, and the two functionals have no added dispersion term. The values are for supercells with no spin polarisation, and a state with opposite moments on two parts of the defect can be lower. A charged cell has a uniform background, and no correction, which would nearly cancel in a barrier.", "check_against_measurements": "Only the two functionals were set against measurements of anything like this defect. The search can miss a lower form or path, which no later method would mend, and a measured barrier can include trapping or be along a harder direction.", "methods": [{"method": "r²SCAN", "program": "dft", "how": "Plane-wave PAW DFT, on the host's r²SCAN lattice, with the supercell fixed and all atoms free. Forms were relaxed from many starts and joined by climbing-image elastic bands, in r²SCAN at 420 eV, in 64 sites with 2×2×2 k-points. The search then went on from its low forms and hops in 128 sites with one mean-value k-point. In all it took 69 relaxations and 41 bands in r²SCAN. r²SCAN's barrier is from single points on the deciding structures, at 520 eV with 2×2×2 k-points. Those runs were made earlier, and aren't among the times below.", "known_error": "It missed 10 loosely measured barriers of interstitials, most in nitrides, by 0.43 eV on average (at worst 1.15 too low).", "barrier_eV": 1.05}, {"method": "HSE06", "program": "dft", "how": "r²SCAN's value, plus the change from r²SCAN to HSE06 in self-consistent single points, in 64 sites at 520 eV with 2×2×2 k-points.", "known_error": "With its own structures it did about as well as r²SCAN on those.", "barrier_eV": 1.0}, {"method": "RPA+ on r²SCAN's orbitals", "program": "dft", "how": "r²SCAN's value, plus the change from r²SCAN to exact exchange with random-phase correlation and a local short-range correction, evaluated once on r²SCAN's orbitals. That is for the whole cell of 64 sites at 500 eV, without the cores' correlation, at the one k-point (½, ½, 0).", "known_error": "It wasn't checked on this sort of defect, and was no nearer than r²SCAN to other guests' measured barriers. Another k-point moved its change by up to 0.24 eV in a test with a small gap, and by 0.03 or less in four others.", "barrier_eV": 1.01, "each_run_with_its_scf": ["38.6 minutes on 32 vCPUs, with 29 GiB", "43.0 minutes on 32 vCPUs, with 29 GiB"]}, {"method": "RPA+ on HSE06's orbitals", "program": "dft", "how": "HSE06's value, plus the change from HSE06 to exact exchange with random-phase correlation and a local short-range correction, evaluated once on HSE06's orbitals. That is for the whole cell of 64 sites at 500 eV, without the cores' correlation, at the one k-point (½, ½, 0).", "known_error": "It wasn't checked on this sort of defect, and was no nearer than r²SCAN to other guests' measured barriers. Other k-points moved its change by up to 0.05 eV in five hops in Si and Ge.", "barrier_eV": 1.02, "each_run_with_its_scf": ["48.5 minutes on 32 vCPUs, with 38 GiB", "46.5 minutes on 32 vCPUs, with 38 GiB"]}, {"method": "CCSD(T) embedded in RPA+", "program": "dft", "how": "The value in RPA+ on HSE06's orbitals, plus the change when coupled cluster with singles, doubles and perturbative triples replaces it for a region around the defect, in the same cell and at the same k-point. It keeps about 8 to 11 virtual natural orbitals for each occupied one, with an MP2 correction for more. The rest of the crystal stays in RPA+.", "known_error": "It wasn't checked on this sort of defect, and was no nearer than r²SCAN to other guests' measured barriers. A larger region or more virtual orbitals moved it by up to 0.03 eV in five simple closed-shell hops.", "why_null": "It wasn't run, since a region of whole shells, with all the nearest neighbours of the atoms that change, would have over about 48 occupied orbitals, the limit that was set for these machines' memory.", "barrier_eV": null}], "structures": {"about": "r²SCAN's places in the smaller cell, in Å, of the atoms near the change, at the minimum and then at the saddle, where like atoms are paired by nearness. The saddle needn't lie beside the minimum, so the arrows needn't show a single hop, and an atom's periodic image may be nearer to the guest than the place that is shown.", "unit_cell_ang": [[6.114, 0.0, 0.0], [0.0, 6.114, 0.0], [0.0, 0.0, 6.114]], "supercell_ang": [[0.0, 0.0, 12.228], [12.228, 0.0, 0.0], [0.0, 12.228, 0.0]], "atoms": ["H 0.00 0.00 0.00 → -1.42 -0.69 1.52", "Zn -0.93 -1.01 -1.02 → -1.53 -1.47 -1.53", "Zn -0.94 1.01 1.01 → -1.42 0.92 1.52", "Te -3.16 -0.01 -0.01 → -3.25 0.09 -0.31", "Te 0.16 0.06 -3.14 → 0.10 0.00 -3.06", "Te 0.16 -3.14 0.06 → 0.07 -2.93 0.04", "Te 0.16 -0.07 3.13 → 0.42 0.09 3.36", "Te 0.16 3.13 -0.07 → 0.02 2.87 0.08", "Te -2.82 -2.96 -2.96 → -2.95 -3.10 -3.09", "Zn 1.69 -1.59 1.58 → 1.64 -1.47 1.64", "Zn 1.69 1.59 -1.59 → 1.62 1.53 -1.51", "Te -2.82 2.95 2.95 → -2.86 2.88 2.96", "Te -2.96 -3.06 3.06 → -2.90 -2.93 3.01", "Te 3.15 0.00 0.00 → 3.17 0.00 0.01", "Zn -4.55 -1.57 1.56 → -4.47 -1.47 1.41", "Zn -1.44 -1.54 4.62 → -1.30 -1.47 4.58"]}, "run_times": ["r²SCAN single point, in the DFT code, 2 runs (65 atoms): 31 to 34 s each on 16 vCPUs (AMD EPYC).", "HSE06 single point, in the DFT code, 2 runs (65 atoms): 233 to 237 s each on 16 vCPUs (AMD EPYC).", "RPA+ single point on r²SCAN's orbitals, in the DFT code, 2 runs (65 atoms): 2,317 to 2,585 s each on 32 vCPUs (AMD EPYC).", "RPA+ single point on HSE06's orbitals, in the DFT code, 2 runs (65 atoms): 2,794 to 2,914 s each on 32 vCPUs (AMD EPYC)."]}